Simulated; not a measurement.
{"formula": "NH4Sn(SO4)F", "space_group": "P2_1/c", "property": "refractive index and optical absorption", "method": {"name": "r²SCAN+rVV10 by independent particles, moved to HSE06's gap, without excitons, local fields, phonons or spin–orbit coupling", "program": "dft", "known_error": "In our tests on 54 crystals with direct gaps over 1.2 eV, it missed the refractive index measured below the gap by 3% on average, while Abbe numbers were about a quarter too high, and absorption near the edge was often only half the measured."}, "notes": ["Local fields would lower the index and the absorption most for light polarised perpendicular to its layers. In our tests on four layered semiconductors, that index less the one within the layers was 0.2 to 0.6 too high, so a large birefringence may be half the real one, and a small one many times too small or of the wrong sign.", "Coordinates of k are in the reciprocal axes of the conventional cell.", "The remaining notes are on the crystal's structure and ground state.", "The gap in r²SCAN+rVV10 is typically 20 to 30% too narrow, by our tests."], "caution": "The crystal's structure or ground state is in some doubt; see the notes after the results.", "values": {"refractive_index_at_long_wavelengths": 1.68, "electronic_permittivity": 2.83, "refractive_index_at_589_nm": 1.71, "refractive_index_at_589_nm_by_polarisation": {"along b": 1.67, "at 8° from c": 1.72, "nearly perpendicular to the bc plane": 1.73}, "birefringence_at_long_wavelengths": 0.05, "birefringence_at_589_nm": 0.059, "abbe_number": 37, "onset_of_direct_absorption_at_1_per_μm_eV": 5.47, "onset_above_band_gap_eV": 0.18, "onset_of_direct_absorption_at_10_per_μm_eV": 5.55, "direct_absorption_at_589_nm_per_μm": 0, "efficiency_of_an_ideal_solar_cell_0.5_μm_thick_by_direct_absorption_percent": 0.0}, "structure": {"cell": {"a": 4.79, "b": 13.935, "c": 8.107, "beta": 89.87}, "sites": [["N", "4e", 0.2354, 0.0518, 0.2399], ["H", "4e", 0.048, 0.0743, 0.2885], ["H", "4e", 0.2325, 0.06, 0.1138], ["H", "4e", 0.2641, -0.0198, 0.2645], ["H", "4e", 0.3979, 0.0902, 0.2901], ["Sn", "4e", 0.1823, 0.7388, 0.9757], ["S", "4e", 0.2793, 0.1443, 0.765], ["O", "4e", 0.1231, 0.1307, 0.6063], ["O", "4e", 0.2045, 0.2405, 0.8323], ["O", "4e", 0.2161, 0.0674, 0.8805], ["O", "4e", 0.4162, 0.6439, 0.7753], ["F", "4e", 0.2708, 0.6309, 0.1363]], "relaxed_in": "r²SCAN+rVV10", "starting_structure": "a measured one from the Crystallography Open Database"}, "ground_state": {"method": "r²SCAN+rVV10", "program": "dft", "energy_above_hull_meV_per_atom": 45, "magnetic_order": "none"}, "notes_on_the_results": {"notes": ["Every transition is moved up by 0.84 eV, which makes the least direct gap 5.38 eV, as in HSE06. The band gap in HSE06 is 5.30 eV, and without phonons nothing is absorbed between the two.", "The transition across r²SCAN+rVV10's least direct gap, at the zone-boundary point k = (0.5, 0, 0), is weak: its Kane energy 2|p|²/m is 0.01 eV, as a mean over polarisations. That is summed over the 2 transitions within about 0.03 eV of the lowest. The first transition at that point whose mean Kane energy is 1 eV or more lies 0.15 eV higher.", "Some polarisation reaches 1 per μm at 5.44 eV, and at 6.06 eV all of them do, a spread of 0.62 eV. The first polarisation lies along a and the last along b, 90° apart.", "Up to 12 eV, the mean ε₂, smoothed, has peaks of 2.3 at 5.9 eV, 2.6 at 6.9 eV, 2.9 at 7.7 eV and 2.3 at 11.2 eV.", "The onsets share the error of HSE06's gap. In our tests on crystals other than halides to which it gave 4 to 6 eV, HSE06 missed 14 measured band gaps by 0.4 eV on average, nearly always too narrow, and 28 edges of absorption by as much, either way.", "The remaining notes are on the crystal's structure and ground state.", "Learned potentials relaxed some other structures of this formula and put them higher, and DFT didn't calculate them, so one may still be lower."]}, "run_times": {"this_property": ["HSE06 single point with band energies (48 atoms, 12 k-points, bands at 7 k-points): 65 s on 16 vCPUs (AMD EPYC).", "r²SCAN+rVV10 single point with independent-particle optics, 2 runs (48 atoms, 36 k-points): 35 s (1 k-point for the optics, 82 empty bands) and 12 min (125 empty bands) on 16 vCPUs (AMD EPYC).", "Together these used 3.6 vCPU-hours."]}}